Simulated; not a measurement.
{"formula": "CuMgRhO4", "space_group": "Imma", "property": "plasma frequency and Fermi velocity", "method": {"name": "r²SCAN+U (U = 3 eV on Cu)", "program": "The DFT code and BoltzTraP2 26.3.1", "known_error": "In our tests on 28 metals, its plasma frequencies missed the measured ones by 13% in the median and were mostly too high, most of all in the magnets Fe and FeSn, at 1.7 and 2.6 times the measured."}, "notes": ["BoltzTraP2 interpolated the bands from 231 irreducible k-points. The sums over the Fermi surface are at 300 K, without spin–orbit coupling. The plasma frequency is Drude's, unscreened. All electrons are taken to have one mean free path λ, which isn't calculated. Correlations that make electrons heavier are left out.", "These figures depend on the U, and this method can leave a real Mott insulator metallic.", "These are the figures of the magnetic order that is given, and can change much with that order.", "The remaining notes are on the crystal's structure and ground state.", "r²SCAN+U can choose the wrong magnetic order, or give one to a crystal that really has none."], "caution": "Some of these results are doubtful; see the notes after them.", "structure": {"cell": {"a": 5.758, "b": 6.008, "c": 8.899}, "sites": [["Cu", "4c", 0.25, 0.25, 0.25], ["Mg", "4e", 0, 0.25, 0.6538], ["Rh", "4a", 0, 0, 0], ["O", "8h", 0, 0.031, 0.2261], ["O", "8i", 0.2236, 0.25, 0.977]], "relaxed_in": "r²SCAN+U (U = 3 eV on Cu)", "starting_structure": "a calculated one from the Alexandria database"}, "values": {"plasma_frequency_eV": 1.41, "rms_fermi_velocity_1e5_m_per_s": 1.8, "resistivity_times_mean_free_path_1e-16_ohm_m2": 46.2, "lowest_plasma_frequency_eV": 1.04, "highest_plasma_frequency_eV": 1.93, "resistivity_times_mean_free_path_along_best_axis_1e-16_ohm_m2": 25.2, "resistivity_times_mean_free_path_along_worst_axis_1e-16_ohm_m2": 82.3, "spin_polarisation_of_current_percent": 100}, "ground_state": {"method": "r²SCAN+U", "program": "dft", "energy_above_hull_meV_per_atom": 71, "magnetic_order": "ferrimagnetic"}, "notes_on_the_results": {"notes": ["The plasma frequency is 1.93 eV along b, 1.10 along c and 1.04 along a, with a root mean square of 1.41.", "The resistivity times λ is 25.2 × 10⁻¹⁶ Ω m² along b, 77.1 along c and 82.3 along a, with a harmonic mean of 46.2.", "The mean plasma frequency is 1.41 eV for the spin of the positive moments and 0.00 eV for the spin of the negative moments, which add in squares. In these sums the two spins have 0.26 and 0.00 states per eV and atom. With one relaxation time, the current's spin polarisation is 100%, in favour of the spin of the positive moments.", "In this method it has few carriers, whose number rests on a slight overlap of the bands, so these figures are only rough.", "The remaining notes are on the crystal's structure and ground state.", "The crystal comes out as a metal with its U, which suits insulators: a U favours moments, and an order of charges or orbitals that would open a gap can be missed.", "The ground state leaves out spin–orbit coupling, which is strong on Rh, and can change or remove the moments, and with them the order and any gap."]}, "run_times": {"this_property": ["r²SCAN+U single point with band energies, 3 runs (14 atoms, 576 k-points, spin-polarised): from 21 s (bands at 84 k-points) to 40 s (bands at 320 k-points) on 16 vCPUs (AMD EPYC), summing to 90 s.", "BoltzTraP2, band interpolation and Boltzmann transport, 2 runs (14 atoms, 8 bands): 5 s (84 irreducible k-points) and 5 s (231 irreducible k-points) on 4 vCPUs (AMD EPYC).", "Together these used 25 vCPU-minutes."]}}